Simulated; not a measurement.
{"formula": "BiCuIrO5", "space_group": "P-1", "property": "plasma frequency and Fermi velocity", "method": {"name": "r²SCAN+U (U = 3 eV on Cu)", "program": "The DFT code and BoltzTraP2 26.3.1", "known_error": "In our tests on 28 metals, its plasma frequencies missed the measured ones by 13% in the median and were mostly too high, most of all in the magnets Fe and FeSn, at 1.7 and 2.6 times the measured."}, "notes": ["BoltzTraP2 interpolated the bands from 781 irreducible k-points. The sums over the Fermi surface are at 300 K, without spin–orbit coupling. The plasma frequency is Drude's, unscreened. All electrons are taken to have one mean free path λ, which isn't calculated. Correlations that make electrons heavier are left out.", "These figures depend on the U, and this method can leave a real Mott insulator metallic.", "These are the figures of the magnetic order that is given, and can change much with that order.", "The remaining notes are on the crystal's structure and ground state.", "The magnetic orders were compared without spin–orbit coupling, which is strong on Ir, and can change which is lowest.", "r²SCAN+U can choose the wrong magnetic order, or give one to a crystal that really has none.", "With a U, an order of the d orbitals can distort a crystal far more than it really does."], "caution": "The crystal's structure or ground state is in some doubt; see the notes after the results.", "values": {"plasma_frequency_eV": 1.88, "rms_fermi_velocity_1e5_m_per_s": 2.5, "resistivity_times_mean_free_path_1e-16_ohm_m2": 36.8, "lowest_plasma_frequency_eV": 1.34, "highest_plasma_frequency_eV": 2.24, "resistivity_times_mean_free_path_along_best_axis_1e-16_ohm_m2": 27.0, "resistivity_times_mean_free_path_along_worst_axis_1e-16_ohm_m2": 66.9}, "structure": {"cell": {"a": 6.04, "b": 6.136, "c": 6.279, "alpha": 102.08, "beta": 117.78, "gamma": 100}, "sites": [["Bi", "2i", 0.1589, 0.4846, 0.8206], ["Cu", "2i", 0.3465, 0.9995, 0.6356], ["Ir", "1a", 0, 0, 0], ["Ir", "1h", 0.5, 0.5, 0.5], ["O", "2i", 0.0275, 0.9156, 0.2943], ["O", "2i", 0.177, 0.3356, 0.172], ["O", "2i", 0.2617, 0.6617, 0.5609], ["O", "2i", 0.3086, 0.9222, 0.0538], ["O", "2i", 0.4202, 0.3336, 0.7086]], "relaxed_in": "r²SCAN+U (U = 3 eV on Cu)", "starting_structure": "a calculated one from the Alexandria database"}, "ground_state": {"method": "r²SCAN+U", "program": "dft", "energy_above_hull_meV_per_atom": 20, "magnetic_order": "antiferromagnetic"}, "notes_on_the_results": {"notes": ["The plasma frequency is 2.24 eV at 12° from b, 1.94 at 13° from [101] and 1.34 at 9° from [10−1], with a root mean square of 1.88. On their own k-mesh, these sums have 0.26 states per eV and atom at the Fermi level.", "The resistivity times λ is 27.0 × 10⁻¹⁶ Ω m² at 13° from the normal to the ac plane, 33.8 at 10° from [101] and 66.9 at 9° from [10−1], with a harmonic mean of 36.8.", "The remaining notes are on the crystal's structure and ground state.", "The crystal's relaxation began in space group C2/c with 16 atoms in the primitive cell, and didn't keep that symmetry.", "Against the structure on which the magnetic orders were first compared, the lowest one's relaxation strains the crystal by up to 11.4% and shifts atoms by up to 0.65 Å.", "The crystal comes out as a metal with its U, which suits insulators: a U favours moments, and an order of charges or orbitals that would open a gap can be missed."]}, "run_times": {"this_property": ["r²SCAN+U single point with band energies, 7 runs (32 atoms, 224 k-points, spin-polarised): from 1.7 min (bands at 114 k-points) to 3.1 min (bands at 261 k-points) on 16 vCPUs (AMD EPYC), summing to 18 min.", "BoltzTraP2, band interpolation and Boltzmann transport, 3 runs (32 atoms, 14 bands): from 3 s (114 irreducible k-points) to 5 s (781 irreducible k-points) on 4 vCPUs (AMD EPYC), summing to 12 s.", "Together these used 4.8 vCPU-hours."]}}